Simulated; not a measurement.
{"formula": "Na3LiWO5", "space_group": "P-1", "property": "refractive index and optical absorption", "method": {"name": "r²SCAN by independent particles, moved to HSE06's gap, without excitons, local fields, phonons or spin–orbit coupling", "program": "dft", "known_error": "In our tests on 54 crystals with direct gaps over 1.2 eV, it missed the refractive index measured below the gap by 3% on average, while Abbe numbers were about a quarter too high, and absorption near the edge was often only half the measured."}, "notes": ["If p, d or f levels of W form a band edge, spin–orbit coupling mixes them, which can brighten a weak or forbidden transition, though not one that parity forbids, and can shrink the spread between polarisations.", "The onsets share the error of HSE06's gap. In our tests on 35 oxides of early transition metals to which it gave over 4 eV, HSE06's gap was always wider than the measured one, mostly an edge of absorption, by 1.0 eV on average.", "Coordinates of k are in the reciprocal axes of the conventional cell.", "The remaining notes are on the crystal's structure and ground state.", "In a wide-gap oxide of Ti, V, Nb, Ta, Mo or W, the gap in r²SCAN is typically 0 to 15% below the measured edge of absorption, by our tests."], "caution": "Some of these results are doubtful; see the notes after them.", "structure": {"cell": {"a": 5.612, "b": 5.996, "c": 7.48, "alpha": 76.5, "beta": 71.82, "gamma": 73.55}, "sites": [["Na", "2i", 0.019, 0.2466, 0.4896], ["Na", "2i", 0.174, 0.0541, 0.1143], ["Na", "2i", 0.2009, 0.5477, 0.0995], ["Li", "2i", 0.3901, 0.8574, 0.6556], ["W", "2i", 0.4007, 0.3392, 0.7077], ["O", "2i", 0.1472, 0.1676, 0.772], ["O", "2i", 0.1518, 0.6201, 0.7749], ["O", "2i", 0.3455, 0.9202, 0.3931], ["O", "2i", 0.3492, 0.4496, 0.4236], ["O", "2i", 0.4879, 0.2686, 0.9325]], "relaxed_in": "r²SCAN", "starting_structure": "a calculated one from the Materials Project"}, "values": {"refractive_index_at_long_wavelengths": 1.87, "electronic_permittivity": 3.49, "refractive_index_at_589_nm": 1.91, "refractive_index_at_589_nm_by_polarisation": {"at 18° from c": 1.87, "at 29° from a": 1.89, "at 38° from b": 1.97}, "birefringence_at_long_wavelengths": 0.084, "birefringence_at_589_nm": 0.098, "abbe_number": 28, "onset_of_direct_absorption_at_1_per_μm_eV": 5.12, "onset_above_band_gap_eV": 0.07, "onset_of_direct_absorption_at_10_per_μm_eV": 5.43, "direct_absorption_at_589_nm_per_μm": 0, "efficiency_of_an_ideal_solar_cell_0.5_μm_thick_by_direct_absorption_percent": 0.0}, "ground_state": {"method": "r²SCAN", "program": "dft", "energy_above_hull_meV_per_atom": 0, "magnetic_order": "none"}, "notes_on_the_results": {"notes": ["Every transition is moved up by 1.11 eV, which makes the least direct gap 5.06 eV, as in HSE06. That is also its band gap, to within 0.02 eV.", "The transition across r²SCAN's least direct gap, at the zone-boundary point k = (0.5, 0, 0), is weak: its Kane energy 2|p|²/m is 0.03 eV, as a mean over polarisations. The first transition at that point whose mean Kane energy is 1 eV or more lies 1.05 eV higher.", "Some polarisation reaches 1 per μm at 5.11 eV, and at 5.33 eV all of them do, a spread of 0.22 eV. The first polarisation lies at 38° from b and the last at 10° from a, 87° apart.", "Up to 12 eV, the mean ε₂, smoothed, has peaks of 5.9 at 6.1 eV, 6.0 at 6.7 eV, 2.5 at 7.6 eV and 3.3 at 9.5 eV.", "Spin–orbit coupling, which is left out, narrows the least direct gap by 0.08 eV, and may move the onsets by as much."]}, "run_times": {"this_property": ["HSE06 single point with band energies (20 atoms, 24 k-points, bands at 5 k-points): 43 s on 16 vCPUs (AMD EPYC).", "r²SCAN single point with independent-particle optics, 2 runs (20 atoms, 80 k-points): 14 s (1 k-point for the optics, 43 empty bands) and 2.8 min (63 empty bands) on 16 vCPUs (AMD EPYC).", "Together these used 60 vCPU-minutes."]}}